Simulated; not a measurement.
{"formula": "Y5In2Ge", "space_group": "I4/mcm", "property": "electric field gradients and quadrupole couplings", "method": {"name": "r²SCAN", "program": "dft", "known_error": "These runs use the DFT code's usual PAW data, as the ground state did."}, "notes": ["The gradients are for atoms at rest. Vzz is the tensor's principal value of largest size. A coupling is the size of eQVzz/h, for the isotope's tabulated quadrupole moment Q (Stone, IAEA, INDC(NDS)-0833, 2021). A site's number counts its element's sites in the structure's order.", "Spin–orbit coupling is left out, which can move the gradients at and beside In. In our tests it moved some heavy elements' by next to nothing, and Bi's in Bi₂Se₃ by over half.", "The gradients are those of the magnetic state, whose order, uneven filling of the orbitals or slight distortion can give a site a gradient or an asymmetry that the structure's symmetry forbids. Where it makes a site's atoms differ, the largest is given. An NQR line leaves out the hyperfine field of that order, which would split it."], "caution": "Some of these results are doubtful; see the notes after them.", "structure": {"cell": {"a": 7.951, "c": 14.029}, "sites": [["Y", "4c", 0, 0, 0], ["Y", "16l", 0.1646, 0.6646, 0.1531], ["In", "8h", 0.3699, 0.8699, 0], ["Ge", "4a", 0, 0, 0.25]], "relaxed_in": "r²SCAN", "starting_structure": "a guess, made by putting other elements into a known structure and scaling its cell"}, "values": {"sites": {"Y1": {"Vzz_1e21_V_per_m2": 12.8, "asymmetry": 0.0}, "Y2": {"Vzz_1e21_V_per_m2": -3.2, "asymmetry": 0.73}, "In": {"Vzz_1e21_V_per_m2": -9.14, "asymmetry": 0.99, "isotope": "115In", "quadrupole_coupling_size_MHz": 171, "highest_NQR_line_MHz": 26.0}, "Ge": {"Vzz_1e21_V_per_m2": 2.19, "asymmetry": 0.0, "isotope": "73Ge", "quadrupole_coupling_size_MHz": 10.4, "highest_NQR_line_MHz": 1.73}}}, "ground_state": {"method": "r²SCAN", "program": "dft", "energy_above_hull_meV_per_atom": 105, "magnetic_order": "ferromagnetic", "kind_of_order_is_decided_in_this_method": false}, "notes_on_the_results": {"notes": ["By Löwdin's projections in the DFT code, In's p orbital along the axis of Vzz holds 1.00 electrons, and the two across it 0.87 each on average. These counts move charge from anions to cations, so they compare only between sites with like neighbours, and to about 0.03 electron. In our tests an imbalance of under 0.2 electron followed the gradient poorly.", "At Y1, Y2 and Ge, a coarser mesh of k-points may change the gradient by up to a quarter, or by 0.04 × 10²¹ V/m² where it is small.", "Where the asymmetry is near 1, Vzz's sign and axis say little.", "The remaining notes are on the crystal's structure and ground state.", "The magnetic order is undecided, since the lowest states are too close to rank with confidence. DFT often gives a metal weak moments that the real one lacks, so this one's may not be real."]}, "run_times": {"this_property": ["r²SCAN single point with electric field gradients (16 atoms, 432 k-points, spin-polarised): 3.3 min on 16 vCPUs (Intel Xeon).", "r²SCAN single point with electric field gradients on a coarser k-mesh as a check (16 atoms, 200 k-points, spin-polarised): 3.2 min on 4 vCPUs (Intel Xeon).", "r²SCAN single point, 2 runs (16 atoms, 200 k-points, spin-polarised): 50 s to 1.7 min each on 16 vCPUs (AMD EPYC).", "Together these used 1.8 vCPU-hours."]}}